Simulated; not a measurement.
{"formula": "CeB6", "space_group": "Pm-3m", "property": "relaxed structure and ground state", "method": {"name": "HSEsol", "program": "dft", "in_general": "The crystal is relaxed with density functional theory in a plane-wave PAW code, using HSEsol, a hybrid of PBEsol with a quarter of exact exchange at short range, with spin. DFT starts from a learned potential's guess (PET-MAD or PET-OMat) where that lies near the starting structure, and from the starting structure too where the guess goes far. A few collinear magnetic orders are tried wherever a moment survives, and the relaxation keeps the starting symmetry unless such an order lowers it. All this is at 0 K, for perfectly ordered crystals, without zero-point energy, spin–orbit coupling, a Hubbard U or long-range dispersion forces. Here r²SCAN relaxes each crystal first and searches its magnetic orders. HSEsol then relaxes it again on a coarser k-mesh, and its energy is corrected to the usual mesh by the change that r²SCAN shows between the two. In HSE06, where we tested it, that leaves an error of about 2 meV per atom in an insulator, and up to 20 in a metal. Where both functionals give a crystal no moments and a gap of over 0.15 eV, and r²SCAN shows that the coarser mesh displaces its structure, that is corrected in the same way.", "caveats": ["Elemental Ce has several states of the f electrons in HSEsol, and we haven't checked that the lowest is found. So a formation energy is less sure than usual.", "HSEsol keeps HSE06's screening length, which HSE06's authors chose partly by its agreement with 13 solids' measured band gaps."]}, "notes": ["Ce's 4f electrons are in the valence. Functionals often place such levels poorly, and we haven't tested HSEsol on them.", "HSEsol began from r²SCAN's result, and ran on a coarser k-mesh. Its energy is corrected to the usual mesh by the change that r²SCAN shows between the two, which in a metal leaves it uncertain by 5 to 20 meV per atom.", "Elemental Ce has several states of the f electrons in HSEsol, and we haven't checked that the lowest is found. So a formation energy is less sure than usual."], "values": {"volume_Å3_per_atom": 9.9, "density_g_per_cm3": 4.91, "formation_energy_eV_per_atom": -0.585, "band_gap_eV": 0.0, "magnetic_order": "antiferromagnetic", "net_spin_moment_μB_per_formula_unit": 0.0, "largest_atomic_spin_moment_μB": 0.99}, "structure": {"cell": {"a": 4.108}, "sites": [["Ce", "1a", 0, 0, 0], ["B", "6f", 0.2, 0.5, 0.5]], "relaxed_in": "HSEsol", "starting_structure": "a measured one from the Crystallography Open Database", "before_relaxation": {"space_group": "Pm-3m", "cell": {"a": 4.141}, "sites": [["Ce", "1a", 0, 0, 0], ["B", "6f", 0.2011, 0.5, 0.5]]}}, "measured": ["Measured at 298 K: a = 4.141 Å (Tanaka and Ōnuki, Acta Crystallographica B, 2002; COD 2103136). The relaxed volume is 2.4% smaller. In the measured cell, the relaxed fractional coordinates put every atom within 0.01 Å of its measured place."], "notes_on_the_results": {"notes": ["Relaxed CeB₆: space group Pm-3m, 7 atoms in the primitive cell, 9.90 Å³ per atom, 4.91 g/cm³", "Neighbours: Ce has 24 B at 3.02 Å. B has 5 B (1 at 1.64 and 4 at 1.74 Å) and 4 Ce at 3.02 Å.", "Formation energy: −0.585 eV per atom, from fcc Ce (space group Fm-3m, ferromagnetic in the lowest state that our search found in HSEsol) and α-rhombohedral B (space group R-3m).", "Magnetism: undecided, since the states that were compared may fill their orbitals differently. The results here are for the one that ends lowest, which is antiferromagnetic, with no net moment. That doubt is from r²SCAN's search. Spins are opposed in 2/3 of the Ce–Ce pairs at 4.11 Å and in 2/3 at 5.81 Å. The spins form alternating (110) layers, 2.9 Å apart. The moments within atomic spheres, whose radii are about 0.4 of each atom's shortest bond and so grow with it, are Ce ±0.99 μB. r²SCAN searched the magnetic orders from five collinear starts, and its best with opposed spins was then relaxed in HSEsol, as were parallel spins. In HSEsol it lies 46 meV per Ce below them, give or take 140 on these k-meshes, which is too little to rank them.", "The d or f electrons can settle in several states. Started with a U on them, they end 17 meV per atom lower than from the usual start, before HSEsol moves any atom, and that state is given. The U itself isn't in the result. In a metal so small a difference may come from the coarse k-mesh, so the other state may be the lower.", "r²SCAN had relaxed the crystal to 10.04 Å³ per atom.", "Band gap (HSEsol): none, so it is a metal."]}, "run_times": {"this_calculation": ["r²SCAN single point, 10 runs: from 3 s (7 atoms, 500 k-points, light settings) to 25 s (14 atoms, 250 k-points, spin-polarised, light settings) on 4 vCPUs (AMD EPYC), summing to 2.2 min.", "r²SCAN single point, 3 runs (spin-polarised): from 16 s (14 atoms, 576 k-points) to 22 s (14 atoms, 648 k-points) on 16 vCPUs (AMD EPYC), summing to 57 s.", "r²SCAN relaxation (7 atoms, 9×9×9 k-mesh, spin-polarised, 5 steps): 17 s on 4 vCPUs (AMD EPYC).", "r²SCAN relaxation (14 atoms, 300 k-points, spin-polarised, 4 steps): 23 s on 16 vCPUs (AMD EPYC).", "HSEsol single point, 4 runs (spin-polarised): from 36 s to 2.3 min (both of those: 7 atoms, 256 k-points) on 16 vCPUs, summing to 6.2 min.", "PBEsol+U single point, 8 runs (spin-polarised): from 2 s to 8 s (both of those: 7 atoms, 32 k-points) on 4 vCPUs (AMD EPYC), summing to 37 s.", "PBEsol+U search for the lowest filling of the orbitals, 2 runs (spin-polarised, light settings): 2 s (7 atoms, 32 k-points) and 8 s (14 atoms, 16 k-points) on 4 vCPUs (AMD EPYC).", "HSEsol relaxation, 2 runs (spin-polarised, 5 steps): 4.0 min (7 atoms, 256 k-points) and 5.2 min (14 atoms, 128 k-points) on 16 vCPUs (AMD EPYC).", "Together these used 4.7 vCPU-hours."]}}